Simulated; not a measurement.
{"formula": "Mo3Ga", "space_group": "Pm-3n", "property": "relaxed structure and ground state", "method": {"name": "OFR2", "program": "VASP 6.6.1", "in_general": "The crystal is relaxed with density functional theory in VASP, a plane-wave PAW code, using OFR2, a meta-GGA functional that takes the density's Laplacian in place of the orbitals' kinetic energy, with spin. DFT starts from a learned potential's guess (PET-MAD or PET-OMat) where that lies near the starting structure, and from the starting structure too where the guess goes far. A few collinear magnetic orders are tried wherever a moment survives, and the relaxation keeps the starting symmetry unless such an order lowers it. All this is at 0 K, for perfectly ordered crystals, without zero-point energy, spin–orbit coupling, a Hubbard U or long-range dispersion forces. VASP gives the energies, forces and stresses, and our own optimiser moves the atoms and the cell, with the stress corrected for the finite cutoff. In our tests 14 of 17 magnets with up to four atoms gave a result, for 4 to 38 core-hours each, and most larger ones hadn't after three hours on 16 CPUs. Its stress missed its energy's slope by enough to move the volumes of elemental H, Mn and Fe by 4 to 5%, and its forces on Zr were noisy by up to 0.08 eV/Å. Two elements that it doesn't take here converged in it to energies that seem too low by over 0.1 eV per atom, and a compound could do the same.", "caveats": ["In our tests this functional took one or more elements, which it isn't run on, to energies that seem too low by over 0.1 eV per atom. A compound could do the same."]}, "values": {"volume_Å3_per_atom": 14.89, "density_g_per_cm3": 9.97, "formation_energy_eV_per_atom": -0.173, "band_gap_eV": 0.0, "magnetic_order": "none"}, "structure": {"cell": {"a": 4.92}, "sites": [["Mo", "6c", 0.25, 0, 0.5], ["Ga", "2a", 0, 0, 0]], "relaxed_in": "OFR2", "starting_structure": "a measured one from the Crystallography Open Database", "before_relaxation": {"space_group": "Pm-3n", "cell": {"a": 4.945}, "sites": [["Mo", "6c", 0.25, 0, 0.5], ["Ga", "2a", 0, 0, 0]]}}, "measured": ["Measured at 300 K: a = 4.945 Å (Routledge et al., Chemistry of Materials, 2021; COD 4003990). The relaxed volume is 1.5% smaller."], "notes_on_the_results": {"notes": ["Relaxed Mo₃Ga: space group Pm-3n, 8 atoms in the primitive cell, 14.89 Å³ per atom, 9.97 g/cm³", "Neighbours: Mo has 10 Mo (2 at 2.46 and 8 at 3.01 Å) and 4 Ga at 2.75 Å. Ga has 12 Mo at 2.75 Å [icosahedron].", "Formation energy: −0.173 eV per atom, from bcc Mo (space group Im-3m) and α-Ga (space group Cmce).", "Magnetism: no moments. No lower state came from starting with parallel spins.", "Band gap (OFR2): none, so it is a metal. The density of states at the Fermi level, averaged over about 0.1 eV, is 0.46 per eV per atom."]}, "run_times": {"this_calculation": ["VASP, OFR2 single point, 4 runs (8 atoms): from 61 s (256 k-points, light settings) to 3.1 min (500 k-points) on 4 vCPUs (Intel Xeon), summing to 8.2 min.", "The learned potential PET-OMat, finite-difference Hessian to precondition DFT's relaxation (8 atoms): 8 s on 4 vCPUs (Intel Xeon).", "VASP, OFR2 relaxation (8 atoms, 256 k-points, 3 steps): 2.1 min on 16 vCPUs (AMD EPYC).", "VASP, OFR2 single point with band energies (8 atoms, 500 k-points, bands at 72 k-points): 2.7 min on 16 vCPUs (AMD EPYC).", "Together these used 1.8 vCPU-hours."]}}